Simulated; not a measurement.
{"formula": "TaPd", "space_group": "P4/nmm", "property": "orbital make-up of the electronic states", "method": {"name": "r²SCAN, with Löwdin's projections of the states", "program": "our DFT code", "known_error": "In our tests on 61 crystals, our DFT code and VASP agreed within 0.05 eV on a centre and 1 point on a share nine times in ten, but another choice of orbitals often changes a share by 10 to 60% of itself, and typically moves a centre by 0.1 eV, or by 0.3 for an early metal's d and 0.7 for a metal's p."}, "notes": ["Our DFT code projects the states on free atoms' orbitals, made orthogonal by Löwdin's method, and our own script averages over energy, so counts and shares are approximate.", "A shell's centre is the mean energy of the middle 80% of its filled states, over all its element's atoms, and its marks are the means around their 10% and 90% points. Its count includes its share of the bonds, so a formally empty shell has one too.", "Energies are from the Fermi level, and states are counted down to −12 eV, or −17 for Ta 5d. A shell may have gaps between its marks, so its centre is a mean and needn't be a level. Weight in a distant band can pull a mark far out, and the centre too.", "Densities of states are of both spins, and are converged to about 5%, except beside narrow peaks and in dips. Those at the Fermi level are averaged over about 0.1 eV, so beside a steep edge they take in its tail.", "The rest of the states lies in shells that aren't named, such as most elements' outer s, or in no orbital, as between the atoms. Most metals' empty p shells aren't projected on, so their neighbours' counts and shares take in part of that weight.", "These states are calculated without spin–orbit coupling, which would split Ta 5d."], "structure": {"origin_choice": 2, "cell": {"a": 3.287, "c": 6.068}, "sites": [["Ta", "2c", 0.25, 0.25, 0.1446], ["Pd", "2c", 0.25, 0.25, 0.6307]], "relaxed_in": "r²SCAN", "starting_structure": "a calculated one from the Materials Project"}, "values": {"filled_shells": {"Ta 5d": {"electrons_per_atom": 3.9, "centre_eV": -2.9, "lower_mark_eV": -5.4, "upper_mark_eV": -0.9}, "Pd 4d": {"electrons_per_atom": 9.1, "centre_eV": -3.98, "lower_mark_eV": -5.5, "upper_mark_eV": -2.0}}, "states_at_the_fermi_level_per_eV_per_atom": 0.48, "mean_states_per_eV_per_atom_in_ranges_from_the_fermi_level": {"−1.5 to 0 eV": 0.57, "−0.3 to 0 eV": 0.4, "0 to 0.3 eV": 0.7, "0 to 1.5 eV": 0.76}, "shares_at_the_fermi_level_percent": {"Ta 5d": 60, "Pd 4d": 13, "the rest": 27}, "states_at_the_fermi_level_per_eV_per_atom_of_its_element": {"Ta 5d": 0.58, "Pd 4d": 0.13}}, "ground_state": {"method": "r²SCAN", "program": "our DFT code", "energy_above_hull_meV_per_atom": 0, "magnetic_order": "none"}, "notes_on_the_results": {"notes": ["Within 1.5 eV of the Fermi level the density of states, per eV and atom and averaged over about 0.1 eV, is highest (1.20) at −1.45 eV. Within 1.5 eV of the Fermi level it is lowest (0.37) at −0.45 eV."]}, "run_times": {"this_property": ["Our DFT code, r²SCAN single point with density of states (4 atoms, 726 k-points, 4,400-point k-mesh for the density of states): 21 s on 4 vCPUs (Intel Xeon)."]}}